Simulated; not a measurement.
{"formula": "BaAgPoF", "space_group": "P4/nmm", "property": "effective masses", "method": {"name": "r²SCAN+rVV10 without spin–orbit coupling or phonons, as the bare bands' conductivity masses, averaged over each edge's carriers at 300 K", "program": "The DFT code and BoltzTraP2 26.3.1", "known_error": "Without spin–orbit coupling, masses in compounds of Tl, Pb, Bi, Po or At can be far off, and in our tests on two lead chalcogenides were about four times the measured ones or more."}, "notes": ["A carrier's mass is the harmonic mean over directions.", "The distance to the next band is the least at one k-point, among the states within 0.1 eV of the edge.", "Spin–orbit coupling on its heavy atoms can change the masses markedly.", "Spin–orbit coupling splits a degenerate valence top, and can make the holes' density-of-states mass lighter.", "Values are capped at 50 mₑ. A heavier mass is only rough, and the interpolation's noise can make it far too light.", "The remaining notes are on the crystal's structure and ground state.", "Nearly all the compounds of Po from which the hull is built are copies of like elements' compounds, so a missing competing phase is likelier than usual.", "Without spin–orbit coupling, the gap in r²SCAN+rVV10 of a compound of Pb, Bi or Po can be far wider than the real one, as it is in PbTe and Bi₂Te₃.", "With spin–orbit coupling a gap in r²SCAN+rVV10 is usually too narrow, so it needn't be nearer the real one than the gap without."], "values": {"electron_mass_mₑ": 0.23, "electron_masses_by_direction_mₑ": {"in the ab plane": 0.2, "along c": 0.33}, "electron_density_of_states_mass_mₑ": 0.22, "effective_density_of_conduction_states_at_300_K_per_cm3": 2.6e+18, "conduction_bottom_at": "Γ", "distance_to_the_next_conduction_band_eV": 0.8, "hole_mass_mₑ": 0.59, "hole_masses_by_direction_mₑ": {"in the ab plane": 0.39, "along c": "over 50"}, "hole_density_of_states_mass_mₑ": 2.4, "effective_density_of_valence_states_at_300_K_per_cm3": 9.1e+19, "valence_top_at": "Γ", "distance_to_the_next_valence_band_eV": 0.0}, "structure": {"origin_choice": 2, "cell": {"a": 4.608, "c": 9.649}, "sites": [["Ba", "2c", 0.25, 0.25, 0.3592], ["Ag", "2a", 0.75, 0.25, 0], ["Po", "2c", 0.25, 0.25, 0.8077], ["F", "2b", 0.75, 0.25, 0.5]], "relaxed_in": "r²SCAN+rVV10", "starting_structure": "a guess, made by putting other elements into another crystal's structure, with its cell estimated from like compounds, by learned potentials and a fit to DFT's volumes"}, "ground_state": {"method": "r²SCAN+rVV10", "program": "dft", "energy_above_hull_meV_per_atom": 0, "magnetic_order": "none"}, "notes_on_the_results": {"notes": ["Holes, whose edge lies at Γ: 0.39 mₑ in the ab plane and 62 along c, with a harmonic mean of 0.59. Their density-of-states mass, with all bands and valleys, is 2.37 mₑ. Two bands meet at the edge, to within 5 meV."]}, "run_times": {"this_property": ["r²SCAN+rVV10 single point with band energies, 2 runs (8 atoms, 75 k-points): 13 s (bands at 1 k-point) and 24 s (bands at 40 k-points) on 4 vCPUs (Intel Xeon).", "r²SCAN+rVV10 single point with band energies, 5 runs (8 atoms, 75 k-points): from 6 s (bands at 90 k-points) to 32 s (bands at 320 k-points) on 16 vCPUs, summing to 79 s.", "BoltzTraP2, band interpolation and Boltzmann transport (8 atoms, 3 bands, 584 irreducible k-points): 15 s on 4 vCPUs (AMD EPYC).", "Together these used 25 vCPU-minutes."]}}